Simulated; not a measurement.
{"formula": "CuAgZn6", "space_group": "Pmm2", "property": "relaxed structure and formation energy", "method": {"name": "r²SCAN", "program": "dft", "known_error": "On alloys and other crystals with few anions or none in our tests, it missed measured formation enthalpies by 0.05 eV per atom and volumes by 1.5% on average. Its competing phases and elements may have used any of our builds. Put on one zero, their energies agreed within 0.13 meV per atom in nine of ten, but about one magnetic run in fifty ended in another state."}, "notes": ["A learned potential took the relaxation's first steps, and DFT finished it. No distortion of lower symmetry was looked for, except any that an order of spins or orbitals brings, so the crystal may be unstable against one.", "The hull is built from a list of measured and predicted phases of these elements, in the same method. Most of those were relaxed by a learned potential and then loosely by DFT, which in a few left the potential's cell as it was.", "In our tests the cohesive energies of 22 transition metals missed by 0.4 eV per atom on average, and a compound carries its elements' errors in proportion.", "The states at the Fermi level are averaged over about 0.1 eV.", "A label such as Zn1 counts that element's sites, in the structure's order.", "The formation energy is relative to fcc Cu, fcc Ag and hcp Zn.", "Our list of phases has no other structure of this formula, so none was compared."], "structure": {"cell": {"a": 4.293, "b": 5.521, "c": 4.72}, "sites": [["Cu", "1a", 0, 0, 0], ["Ag", "1d", 0.5, 0.5, 0.3289], ["Zn", "1b", 0, 0.5, 0.9753], ["Zn", "1c", 0.5, 0, 0.3142], ["Zn", "2g", 0, 0.2358, 0.496], ["Zn", "2h", 0.5, 0.2398, 0.8298]], "relaxed_in": "r²SCAN", "before_relaxation": {"source": "a calculated one from the Open Quantum Materials Database", "space_group": "Pmm2", "cell": {"a": 4.337, "b": 5.481, "c": 4.803}, "sites": [["Cu", "1a", 0, 0, 0], ["Ag", "1d", 0.5, 0.5, 0.333], ["Zn", "1b", 0, 0.5, 0.9866], ["Zn", "1c", 0.5, 0, 0.3131], ["Zn", "2g", 0, 0.2376, 0.5021], ["Zn", "2h", 0.5, 0.2417, 0.8318]]}}, "values": {"formation_energy_eV_per_atom": -0.053, "energy_above_hull_meV_per_atom": 12, "cohesive_energy_eV_per_atom": 2.0, "band_gap_eV": 0.0, "states_at_fermi_level_per_eV_per_atom": 0.21, "unenhanced_sommerfeld_coefficient_mJ_per_K2_per_mol_of_atoms": 0.49, "density_g_per_cm3": 8.37, "volume_Å3_per_atom": 13.98, "magnetic_order": "none", "dimensions_of_bonding": 3, "is_polar": true, "nearest_neighbours_Å": {"Zn–Zn": 2.6, "Cu–Zn": 2.61, "Ag–Zn": 2.71}, "neighbours": {"Cu": "12 Zn at 2.61 to 2.76 Å [anticuboctahedron]", "Ag": "12 Zn at 2.71 to 2.77 Å [anticuboctahedron]", "Zn1": "8 Zn (4 at 2.67, 2 at 2.69 and 2 at 2.86 Å), 2 Ag at 2.72 Å and 2 Cu at 2.76 Å [anticuboctahedron]", "Zn2": "2 Cu at 2.61 Å, 8 Zn (2 at 2.64, 4 at 2.65 and 2 at 2.77 Å) and 2 Ag at 2.76 Å [anticuboctahedron]", "Zn3": "8 Zn at 2.60 to 2.92 Å, 2 Cu at 2.68 and 2.71 Å and 2 Ag at 2.71 Å [anticuboctahedron]", "Zn4": "8 Zn at 2.64 to 2.87 Å, 2 Cu at 2.65 Å and 2 Ag at 2.76 and 2.77 Å [anticuboctahedron]"}, "shortest_distances_of_other_pairs_Å": {"Cu–Ag": 3.83}, "lowest_mixture_of_other_formulas": [{"formula": "AgZn5", "space_group": "P-62m", "share_of_atoms": 0.485, "formation_energy_eV_per_atom": -0.032, "structure_is_from": "OQMD"}, {"formula": "Cu17Zn35", "space_group": "P1", "share_of_atoms": 0.382, "formation_energy_eV_per_atom": -0.115, "structure_is_from": "the Materials Project"}, {"formula": "AgZn2", "space_group": "Fd-3m", "share_of_atoms": 0.132, "formation_energy_eV_per_atom": -0.048, "structure_is_by_analogy": true}], "energy_above_that_mixture_meV_per_atom": 12}, "notes_on_the_results": {"notes": ["The relaxed crystal is itself among the listed phases, one from OQMD.", "No lower state came from starting with parallel spins."]}, "run_times": {"relaxation_and_ground_state": ["The learned potential PET-MAD, first guess at the structure, which DFT may not use (8 atoms): 13 s on 4 vCPUs (AMD EPYC).", "r²SCAN single point, 5 runs (8 atoms): from 10 s (300 k-points, light settings) to 24 s (784 k-points) on 4 vCPUs (AMD EPYC), summing to 79 s.", "r²SCAN relaxation, 2 runs (8 atoms): 12 s (350 k-points, 6 steps) and 13 s (784 k-points, 5 steps) on 16 vCPUs (AMD EPYC).", "r²SCAN single point with band energies (8 atoms, 420 k-points, bands at 320 k-points): 10 s on 16 vCPUs (AMD EPYC).", "Together these used 15 vCPU-minutes."]}}